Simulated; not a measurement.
{"formula": "YCoRu", "space_group": "Imma", "property": "magnetic moments under pressure", "method": {"name": "r²SCAN, from cells of slightly less and more volume with the shape and atoms relaxed, at 0 K", "program": "dft", "known_error": "In our tests of r²SCAN on three strongly magnetic metals, the net moment's fall with pressure was within 12% of the measured one in two of them, but three times too small in YFe₂, and in 29 crystals whose d ln m/d ln V was 1 or more, another meta-GGA found no magnetic order in half, and typically differed by a factor of two in the rest."}, "notes": ["The remaining notes are on the crystal's structure and ground state.", "r²SCAN puts the magnetic metals Cr, Fe and Co too low in energy beside many of their compounds, so one that has been made can seem unstable, most of all where that element is among its competing phases.", "r²SCAN can give a metal moments that are too large, or that the real one lacks, and can choose the wrong order."], "values": {"log_moment_slope_with_log_volume": 1.28, "hydrostatic_bulk_modulus_GPa": 132}, "structure": {"cell": {"a": 5.237, "b": 5.36, "c": 7.167}, "sites": [["Y", "4e", 0, 0.25, 0.6209], ["Co", "4a", 0, 0, 0], ["Ru", "4c", 0.25, 0.25, 0.25]], "relaxed_in": "r²SCAN", "starting_structure": "a calculated one from the Alexandria database"}, "ground_state": {"method": "r²SCAN", "program": "dft", "energy_above_hull_meV_per_atom": 7, "magnetic_order": "antiferromagnetic"}, "notes_on_the_results": {"notes": ["With 2% less and more volume (steps of 0.02 in ln V), and the shape and atoms relaxed, in the same magnetic order, the pressure changes by +2.76 and −2.54 GPa, which is a bulk modulus of 132 GPa. Each 1% of volume changes a by 0.31%, b by 0.45% and c by 0.25%.", "The integral of the spin density's size, which is 0.74 μB per atom, changes by −2.64% when squeezed and by +2.48% when stretched, so d ln m/d ln V is 1.28."]}, "run_times": {"this_property": ["r²SCAN relaxation in a fixed cell, 6 runs (6 atoms, 10×10×10 k-mesh, spin-polarised): from 20 s (1 step) to 30 s (3 steps) on 16 vCPUs (AMD EPYC), summing to 2.7 min."]}}